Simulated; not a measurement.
{"formula": "ZrNiSi2", "space_group": "Cmcm", "property": "optical response and colour of a metal", "method": {"name": "r²SCAN", "program": "dft", "known_error": "In our tests on 21 metals, its reflectance near 633 nm missed the measured one by 4 percentage points in the median, but by 19 to 28 in copper, TiN and AuAl₂, and in an earlier test by 38 in VN."}, "notes": ["The spectrum is that of independent particles, without local fields or spin–orbit coupling. The free electrons' damping isn't calculated, but taken as 0.1 eV. The transitions between bands are smeared by 0.1 eV, and their lifetimes, which would smooth peaks and dips, are left out.", "A reflectance is a flat surface's at normal incidence, and the colour is that of its mirror reflection in daylight. They and ε are means over polarisations. The film is free-standing and has that mean ε, and the sunlight is AM1.5G. The sphere is far smaller than the wavelength, and a value for a range is a mean over photon energy.", "The lowest plasmon is taken as the first energy at which ε₁ rises through zero with an ε₂ under 2, or under 5 if that zero is sharp. The strongest peak of energy loss can lie far higher. Over 8 eV ε₁ often grazes zero, so the plasmon can be many eV wide, and another zero could have counted. Its energy hasn't been tested against measurement."], "caution": "The crystal's structure or ground state is in some doubt; see the notes after the results.", "structure": {"cell": {"a": 3.696, "b": 16.478, "c": 3.816}, "sites": [["Zr", "4c", 0, 0.0954, 0.25], ["Ni", "4c", 0, 0.3284, 0.25], ["Si", "4c", 0, 0.4605, 0.25], ["Si", "4c", 0, 0.7486, 0.25]], "relaxed_in": "r²SCAN", "starting_structure": "a calculated one from the Alexandria database"}, "values": {"unscreened_plasma_energy_of_free_electrons_eV": 3.27, "least_unscreened_plasma_energy_over_polarisations_eV": 2.28, "polarisation_of_plasmon_and_onset": "along a", "lowest_plasmon_eV": 18.84, "interband_onset_eV": null, "reflectance_percent": {"450 nm": 52, "550 nm": 52, "633 nm": 57, "650 nm": 57}, "permittivity_at_633_nm": {"ε1": 0.45, "ε2": 23}, "interband_ε2": {"0.5 eV": 58, "0.75 eV": 41, "1 eV": 40, "1.25 eV": 36, "1.5 eV": 30, "2 eV": 22, "3 eV": 16, "5 eV": 12}, "colour_CIELAB": {"L*": 78, "a*": 2, "b*": 2, "C*": 2}, "sunlight_absorbed_by_an_opaque_piece_percent": 43, "daylight_through_a_10_nm_film_percent": 21, "width_of_hyperbolic_range_eV": 0.0, "absorption_of_a_small_sphere_in_water_um2_per_um3": {"400 to 700 nm": 13, "700 to 1350 nm": 4.1}, "mean_interband_ε2_from_800_to_2500_nm": 40}, "ground_state": {"method": "r²SCAN", "program": "dft", "energy_above_hull_meV_per_atom": 9, "magnetic_order": "none"}, "notes_on_the_results": {"notes": ["The free electrons' plasma energy is 3.27 eV (3.7 along a, 2.3 along b and 3.6 along c). The plasmon is given for light polarised along a, where the crystal conducts best. That polarisation's ε₁ first rises through zero at 0.72 eV, but with an ε₂ of 54 that is too damped to count as a plasmon. The lowest zero that is sharp, or has little loss, is the plasmon at 18.84 eV.", "For light polarised along a, the ε₂ of the transitions between bands is already over 1 at 0.3 eV, the lowest energy that is looked at, so no onset is given. A clear window, in which it stays under 1 just above the plasmon, is looked for only where the plasmon lies under 5 eV.", "At 633 nm, by axis, ε is −4.2 + 20i along a, 7.7 + 25i along b and −2.2 + 24i along c. Depending on the polarisation, it reflects 58% along a, 53% along b and 58% along c, a contrast of 5 points.", "The absorption of a small sphere of it in water has no strong, clear peak between 0.5 and 5 eV, but rises to 40 μm² per μm³ by 5 eV. The sphere's plasmon needs ε₁ near −3.5 and a small ε₂.", "From 2.37 eV to 3.82 eV, ε₁ is negative for one polarisation and positive for another, and that is the widest of several such stretches. But to count as hyperbolic it has to be larger in size than ε₂ in both, and no such range is 0.05 eV wide. Within that stretch it comes nearest at 3.15 eV, where ε is −2.3 + 13i along a, 2.6 + 15i along b and −0.45 + 14i along c.", "The remaining notes are on the crystal's structure and ground state.", "Learned potentials relaxed some other structures of this formula and put them higher, and DFT didn't calculate them, so one may still be lower."]}, "run_times": {"this_property": ["r²SCAN single point with independent-particle optics (8 atoms, 560 k-points, 57 empty bands): 12 min on 4 vCPUs (AMD EPYC)."]}}